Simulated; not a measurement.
{"formula": "Sc2Rh2O7", "space_group": "Fd-3m", "property": "Bader charges", "method": {"name": "r²SCAN, with Bader's analysis of the density", "program": "our DFT code", "known_error": "In our tests on over 100 crystals, our DFT code's and VASP's mean charges of an element differed by 0.01 e in the median, and by about 0.3 e at most, in perchlorates, where our DFT code's match a calculation with all the electrons."}, "notes": ["Sites are numbered by element in the order of the structure's list, and are given only where an element's atoms differ by 0.05 e or more.", "A Bader charge is not an oxidation state: in a salt it's usually smaller, and in an alloy it also counts how the atoms share the space.", "Our own script averages the atoms' charges, and gives any maximum of the density on a bond between two like atoms of a non-metal or metalloid to those atoms.", "Electrons between the atoms, as in an electride, count as an atom's unless the density has a maximum there.", "The remaining notes are on the crystal's structure and ground state.", "Without a U, r²SCAN can turn an insulating oxide or halide with moments into a metal.", "r²SCAN can give a metal moments that are too large, or that the real one lacks, and can choose the wrong order."], "caution": "The crystal's structure or ground state is in some doubt; see the notes after the results.", "structure": {"origin_choice": 2, "cell": {"a": 9.801}, "sites": [["Sc", "16c", 0, 0, 0], ["Rh", "16d", 0.5, 0.5, 0.5], ["O", "8a", 0.125, 0.125, 0.125], ["O", "48f", 0.4065, 0.125, 0.125]], "relaxed_in": "r²SCAN", "starting_structure": "a calculated one from the Alexandria database"}, "values": {"mean_charges_e": {"Sc": 2.15, "Rh": 1.68, "O": -1.09}, "charges_of_unlike_sites_e": {"O1": -1.37, "O2": -1.05}, "mean_basin_volumes_Å3": {"Sc": 8.6, "Rh": 10.9, "O": 11.2}}, "ground_state": {"method": "r²SCAN", "program": "our DFT code", "energy_above_hull_meV_per_atom": 71, "magnetic_order": "ferromagnetic"}, "notes_on_the_results": {"notes": ["The remaining notes are on the crystal's structure and ground state.", "The Rh ions lie on a symmetry axis and, by a rough count from the net moment, may have their d level partly filled, and no run started from a Jahn–Teller distortion that alternates from ion to ion. So r²SCAN could have missed a gap that needs such a distortion, or an order of the orbitals or charges.", "The ground state leaves out spin–orbit coupling, which is strong on Rh, and can change or remove the moments, and with them the order and any gap."]}, "run_times": {"this_property": ["Our DFT code, r²SCAN single point with Bader charges (22 atoms, 8×8×8 k-mesh, spin-polarised): 22 s on 16 vCPUs (AMD EPYC)."]}}